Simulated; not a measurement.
{"fragment": "CH3OH", "formula": "CH4O", "covered_by": "(Cp)*, 3 in the cell, or 1.7 a nm²", "abbreviations": {"Cp": "cyclopentadienyl, C5H5"}, "face": "Rh(211)", "about": "Part of a network of reactions for the thermal atomic layer deposition of Rh on itself. The slab was cut from the crystal at rev-vdW-DF2's lattice (a = 3.811 Å), and is 8.4 Å thick, with its lowest 50% of atoms held. It has (111) terraces three atoms wide, between (100) steps. In rev-vdW-DF2's tests of this slab with Cl, CO and an adatom, a finer k-mesh than the energies' moved an energy of adsorption by up to 0.02 eV (1.3%), a wider cell (where the site was the same) by 0.006 eV (0.4%), and more held layers by 0.03 eV (1.7%), where the percentages are of those energies' mean size. The clean slab has no moment in rev-vdW-DF2, but r²SCAN+rVV10 has a magnetic state that is 2 meV an atom lower, which isn't used.", "method": "Plane-wave PAW DFT in our DFT code. rev-vdW-DF2 made the structures and vibrations, from starts that learned potentials proposed, and r²SCAN+rVV10, optB88-vdW and RPBE are single points on those structures. optB88-vdW is close kin to rev-vdW-DF2, so their agreement shows little. RPBE has no dispersion, so it binds large fragments too weakly, to the slab and to each other. A star marks what is adsorbed. Energies are electronic, with no zero-point energy unless they say so. PET-MAD ran with D3 dispersion. The slab is Rh120, with its lowest 60 atoms held, in a cell of 1.78 nm² by 25 Å, with a dipole correction. Its k-mesh is 2×2 shifted for structures and 2×2 shifted for energies, which are extrapolated from a Gaussian smearing of 0.2 eV. Each energy had a search for lower electronic states. rev-vdW-DF2's also tested for a magnet, and the other methods have spin only where it found one. In a bond or a structure the slab's atoms are marked (s) and the layer's (l), and z is from the slab's highest atom under the layer alone. Atoms count as bonded within 1.22 times the sum of their covalent radii plus 0.1 Å, and hollows of different stacking aren't told apart. Wavenumbers are with the slab held still, so by the reduced mass the stretch of a bond to one of its atoms is too low, by up to about half where that atom is much the lighter. The layer is held still too, so the stretch of a heavy atom's bond to one of its light atoms can be several times too low. The layer's copies are spectators, and whatever the equation names is added to them. Every structure has that same count, which stay whole on the slab but are arranged anew, and its energy is taken against the layer alone, as its own search arranged it, which needn't be the lowest way. What is added can squeeze the spectators into the rest of a small cell, which can cost more than on a wide face at this coverage. Only a metal atom that is added, bare or in a complex, may bond to spectators, and not if one of its ligands is their like. Any other bond to one counts as another species, and so as another step. Whether such a layer would form, or last at a process's temperature, isn't tested here.", "the_layer_alone_in_rev-vdW-DF2": {"copies_by_their_bonds": {"C to 1 Rh (×5)": 3}}, "known_errors": ["Against 9 binding energies of H, O and small molecules on Ru, Rh and Ir, derived from measurements, the mean absolute error was 0.33 eV (29% of the mean size) in rev-vdW-DF2, 0.49 (43%) in r²SCAN+rVV10, 0.33 (29%) in optB88-vdW and 0.29 (25%) in RPBE. In rev-vdW-DF2, all of them were too strong. RPBE's error is mostly that of NH₃ and two alkanes, which it binds too weakly or not at all. In rev-vdW-DF2, 7 differences between them of over 0.2 eV (0.61 on average) were 25% off, and 100% had the right sign. So rev-vdW-DF2 missed our pass mark (0.2 eV and 25%, with differences under 50% off and 85% right in sign). Trends between faces are barely tested. No measured case had a halogen, a precursor or a large ligand, or was on Mo or a compound.", "That check is of clean faces. Among spectators only two values were checked, water's binding among O on Ru and CO's barrier to burning among O on Rh (with 0.44 of a layer, against the measured 0.5), and the mean absolute error was 0.18 eV (20% of the mean size) in rev-vdW-DF2, 0.33 (37%) in r²SCAN+rVV10, 0.18 (21%) in optB88-vdW and 0.27 (30%) in RPBE. These are too few for a pass.", "A lower arrangement may exist. A fragment that is no step's reactant has seldom had such a start.", "Of 161 random states and tops on covered faces, a search twice as long from another seed found one lower by over 0.1 eV for 29 (18%), by 1.12 eV at most, and only a higher one for 25. It found one for 1 of the 2 that had none.", "In 14 random cases with no spin in the narrower cells, VASP's r²SCAN+rVV10 gave the saddles' heights over their two ends within 0.008 eV of this program's on average (1.0% of their mean size), and 0.04 eV at worst."], "search": "The learned potential PET-MAD relaxed 66 starts, and then 32 changes to the lowest. Another learned potential relaxed the lowest again. DFT relaxed 4 of the proposed structures.", "reaction": "CH3OH(g) → CH3OH*", "its_energy_eV": {"covered": {"rev-vdW-DF2": -0.71, "r²SCAN+rVV10": -0.86, "optB88-vdW": -0.76, "RPBE": 0.05, "range": "0.91 eV, 153% of their mean size (0.15 eV without RPBE)", "signs": "differ, but only by RPBE's"}, "clean": {"rev-vdW-DF2": -0.82, "r²SCAN+rVV10": -0.98, "optB88-vdW": -0.85, "RPBE": -0.2}}, "rise_from_the_clean_face_eV": {"rev-vdW-DF2": 0.11, "r²SCAN+rVV10": 0.12, "optB88-vdW": 0.09, "RPBE": 0.25, "range": "0.16 eV, 112% of their mean size (0.03 eV without RPBE)", "signs": "agree"}, "in_rev-vdW-DF2": {"bonded": "O to 1 Rh", "bonded_on_the_clean_face": "O to 1 Rh", "bonds_to_the_slab_Å": {"O5–Rh(s)": [2.34]}, "own_bonds_Å": {"C1–H2": 1.1, "C1–H3": 1.1, "C1–H4": 1.1, "C1–O5": 1.44, "O5–H6": 0.99}, "bader_charge_e": -0.0, "bader_charges_e": {"C1": 0.45, "H2": 0.03, "H3": 0.01, "H4": 0.02, "O5": -1.06, "H6": 0.54}, "work_function_eV": {"the_layer_alone": 4.18, "with_it": 4.07}, "wavenumbers_cm-1": "73 94 111 139 200 211 566 963 1052 1134 1312 1403 1429 1442 2901 2982 3033 3265", "to_the_nearest_spectators_Å": ["H3–H(l) 2.20", "H2–H(l) 2.50", "O5–C(l) 3.40"], "structure_Å": "C1 0.00 0.00 2.37; H2 0.14 0.86 1.70; H3 -0.71 0.25 3.17; H4 0.96 -0.29 2.82; O5 -0.56 -1.12 1.66; H6 0.12 -1.45 1.01; Rh(s) -2.17 -0.88 -0.03; H(l) -1.90 2.02 2.60; H(l) 2.34 1.97 2.11; C(l) -2.77 -3.69 1.82"}, "notes": ["Some of the clean face's values are from a cell of another width."], "run_times": ["a search for a fragment's layers with the learned potential PET-MAD (220 atoms): 8,551 s on 16 vCPUs (AMD EPYC).", "anneals by molecular dynamics, and relaxations with a learned potential, and not DFT (150 atoms): 144 s on one shared H100.", "relaxations with a learned potential, and not DFT, 2 runs (150 to 156 atoms): 2 s each on one shared H100.", "rev-vdW-DF2 relaxation of a slab in our DFT code, 8 runs (150 to 156 atoms): 300 to 1,207 s each on 16 vCPUs (AMD EPYC, Intel Xeon).", "rev-vdW-DF2 single point on a slab in our DFT code, with a search for lower electronic states, 5 runs (150 to 156 atoms): 117 to 1,759 s each on 16 vCPUs (AMD EPYC, Intel Xeon).", "a search for a fragment's poses with the learned potential PET-MAD (126 atoms): 472 s on 16 vCPUs (AMD EPYC).", "a search for a fragment's poses among spectators with the learned potential PET-MAD (156 atoms): 583 s on 16 vCPUs (AMD EPYC).", "r²SCAN+rVV10 single point on a slab in our DFT code, with a search for lower electronic states, 2 runs (150 to 156 atoms): 266 to 335 s each on 16 vCPUs (AMD EPYC).", "optB88-vdW single point on a slab in our DFT code, with a search for lower electronic states, 2 runs (150 to 156 atoms): 198 to 430 s each on 16 vCPUs (Intel Xeon).", "RPBE single point on a slab in our DFT code, with a search for lower electronic states, 2 runs (150 to 156 atoms): 78 to 84 s each on 16 vCPUs (AMD EPYC).", "rev-vdW-DF2 force constants of an adsorbate by finite differences in our DFT code (156 atoms): 3,016 s on 16 vCPUs (Intel Xeon)."]}